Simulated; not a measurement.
{"formula": "WMoSe4", "space_group": "P-6m2", "property": "point defect", "of": {"defect": "interstitial Mo"}, "method": {"name": "HSE06 supercell at one k-point, with the atoms held where r²SCAN+rVV10 left them after a search in PBEsol, and corrected for its size", "program": "VASP 6.6.1, with our DFT code for the band gap and the permittivities, and pydefect 0.10.1 for the correction", "known_error": "This sort of defect wasn't checked systematically, but donors' levels deeper than 0.1 eV were 0.3 eV from measured ones on average, and anion vacancies' 0.5 eV."}, "notes": ["Charges from +5 to −4 were calculated, in a supercell of 54 atoms whose images lie 9.9 Å apart. There, at one mean-value k-point, away from Γ, VASP relaxed 33 defect structures with PBEsol, and then, with r²SCAN+rVV10, the best at each charge that the defect held. A relaxation stops, often at its first step in the second functional, once it is predicted to gain under 4 meV more in the first or 8 meV in the second, and that gain is counted. One that runs out of steps may have up to 50 meV left. The size correction (after Kumagai and Oba) uses a static permittivity of 6.6 to 15.5 by axis.", "Where Mo has a partly filled d or f shell, its levels are less sure, since its structures and spins are r²SCAN's, and a hybrid too can misplace such a shell.", "Each charge's spin was chosen in PBEsol, at a k-point that splits degenerate levels, so a higher one may be the true one. Only its likeliest places were calculated, so a lower one may have been missed. Only the nearest neighbours are listed, so longer bonds may be left out."], "caution": "Some of these results are doubtful; see the notes after them.", "structure": {"cell": {"a": 3.302, "c": 13.122}, "sites": [["W", "1a", 0, 0, 0], ["Mo", "1d", "1/3", "2/3", 0.5], ["Se", "2g", 0, 0, 0.3736], ["Se", "2h", "1/3", "2/3", 0.1269]], "relaxed_in": "r²SCAN+rVV10", "starting_structure": "a calculated one from the Alexandria database"}, "values": {"host_band_gap_eV": 1.42, "stable_charges": null, "transition_levels": [{"charges": "+3/+2", "above_valence_band_eV": null, "below_conduction_band_eV": null}, {"charges": "+2/+1", "above_valence_band_eV": null, "below_conduction_band_eV": null}, {"charges": "+1/-1", "above_valence_band_eV": null, "below_conduction_band_eV": null}]}, "ground_state": {"method": "r²SCAN+rVV10", "program": "our DFT code", "energy_above_hull_meV_per_atom": 1, "magnetic_order": "none"}, "notes_on_the_results": {"notes": ["VASP then ran HSE06 on five of the defect's structures and on the perfect cell, with the atoms held. Those are the states that were stable in r²SCAN or might become so, and the hybrid hasn't tested any other charge. The valence-band top is the perfect cell's highest level, moved by r²SCAN's step from its k-point to the true top, and the gap of 1.4 eV is HSE06's by our DFT code. These values leave out spin–orbit coupling, which narrows the ground state's gap by 0.06 eV.", "The study in r²SCAN has these doubts. The closed shell at a charge of 0 came out unstable beside a stable open one, from whose structure it wasn't started. So a lower form or spin of it may have been missed, and its energy and levels aren't settled. That charge may be the lowest in mid-gap, so the energy there isn't settled. A separate search, for the crystal's doping limits, found this defect lower, with a formation energy at the valence-band top of 3.43 eV at a charge of +2. So which charges are stable isn't settled, nor is any level or energy that this undercuts. The hybrid ran only on its structures, so a level beside a charge of +3, +2, +1 and 0 isn't settled here either.", "As the Fermi level rises through the gap, the defect's charge seems to go from +3 to +2, then +1, then −1. (+3/+2) isn't settled, and came out 0.47 eV above the valence-band top and 0.95 eV below the conduction-band bottom. (+2/+1) isn't settled, and came out 1.03 eV above the valence-band top and 0.39 eV below the conduction-band bottom. (+1/−1) isn't settled, and came out 1.31 eV above the valence-band top and 0.11 eV below the conduction-band bottom. It takes more than one electron at once, but there the charge 0 lies 0.09 eV higher, so near that a negative U isn't shown.", "Counting from the valence-band top, the study from r²SCAN+rVV10's energies, in the same gap, has (+3/+2) at 0.49 eV; (+2/+1) at 0.83 eV; (+1/−1) at 1.14 eV. Not all of that study's levels are settled.", "At a charge of +3, with three unpaired electrons and 79% of the atoms' spin on one Mo, it has 6 Se at 2.56 Å. At a charge of +2, with two unpaired electrons and 75% of the atoms' spin on one Mo, it has 6 Se at 2.55 to 2.58 Å. At a charge of +1, with one unpaired electron and 61% of the atoms' spin on one Mo, it has 6 Se at 2.53 to 2.58 Å. At a charge of −1, with three unpaired electrons and 55% of the atoms' spin on one Mo, it has 6 Se at 2.47 to 2.68 Å.", "The remaining notes are on the crystal's structure and ground state.", "At its size, the gap in r²SCAN+rVV10 is typically 20 to 40% too narrow, by our tests, and can be under half the real one."]}, "run_times": {"this_property": ["Our DFT code, r²SCAN single point, 2 runs (6 atoms): 7 s (98 k-points) and 10 s (363 k-points) on 4 vCPUs (AMD EPYC).", "Our DFT code, r²SCAN single point with band energies, 3 runs (6 atoms): from 7 s (98 k-points, bands at 70 k-points) to 16 s (98 k-points, bands at 18 k-points) on 4 vCPUs, summing to 30 s.", "Our DFT code, HSE06 single point with band energies (6 atoms, 128 k-points, bands at 2 k-points): 35 s on 16 vCPUs (AMD EPYC).", "Our DFT code, r²SCAN DFPT Γ-point phonons, permittivity and Born charges with their ground state (6 atoms, 300 k-points, further k-points of its own for the field's response): 34 s on 16 vCPUs (AMD EPYC).", "pydefect, finite-size charge corrections, 42 runs: 2 to 3 s each on 4 vCPUs (AMD EPYC), summing to 2.0 min.", "Its runs, timed or not, include those on the perfect crystal, and the semilocal search for the defect's structures."]}}